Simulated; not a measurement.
{"formula": "Sc12Co6Ga", "space_group": "Im-3", "property": "Bader charges", "method": {"name": "r²SCAN, with Bader's analysis of the density", "program": "our DFT code", "known_error": "In our tests on over 100 crystals, our DFT code's and VASP's mean charges of an element differed by 0.01 e in the median, and by about 0.3 e at most, in perchlorates, where our DFT code's match a calculation with all the electrons."}, "notes": ["A Bader charge is not an oxidation state: in a salt it's usually smaller, and in an alloy it also counts how the atoms share the space.", "Our own script averages the atoms' charges, and gives any maximum of the density on a bond between two like atoms of a non-metal or metalloid to those atoms.", "Electrons between the atoms, as in an electride, count as an atom's unless the density has a maximum there.", "The remaining notes are on the crystal's structure and ground state.", "r²SCAN puts the magnetic metals Cr, Fe and Co too low in energy beside many of their compounds, so one that has been made can seem unstable, most of all where that element is among its competing phases.", "r²SCAN can give a metal moments that are too large, or that the real one lacks, and can choose the wrong order."], "structure": {"cell": {"a": 8.928}, "sites": [["Sc", "24g", 0, 0.1944, 0.2938], ["Co", "12e", 0.12, 0, 0.5], ["Ga", "2a", 0, 0, 0]], "relaxed_in": "r²SCAN", "starting_structure": "a calculated one from the Alexandria database"}, "values": {"mean_charges_e": {"Sc": 1.25, "Co": -1.88, "Ga": -2.57}, "mean_basin_volumes_Å3": {"Sc": 13.8, "Co": 23.8, "Ga": 37.8}, "electrons_outside_the_atoms_per_formula_unit": 1.17}, "ground_state": {"method": "r²SCAN", "program": "our DFT code", "energy_above_hull_meV_per_atom": 63, "magnetic_order": "ferrimagnetic"}, "notes_on_the_results": {"notes": ["The density has maxima away from the nuclei, whose 1.17 electrons per formula unit belong to no atom.", "The basins leave out 3% of the cell, where the density is under 0.001 electrons per bohr³ or belongs to no atom."]}, "run_times": {"this_property": ["Our DFT code, r²SCAN single point with Bader charges (19 atoms, 256 k-points, spin-polarised): 65 s on 16 vCPUs (AMD EPYC)."]}}